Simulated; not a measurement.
{"formula": "TaS3", "space_group": "P2_1/m", "property": "surface energy and work function", "of": {"face": "(1 0 -1)", "termination": "S, with 2 S at 0.71 Å beneath it as cut"}, "method": {"name": "r²SCAN+rVV10 on a slab", "program": "dft", "known_error": "In our r²SCAN tests, work functions were 0.2 eV too low on average and up to 0.7 (37 faces of 16 crystals), and five elements' mean surface energies within 21% of measurement; compounds' are untested."}, "notes": ["The surface stress is rough: in our test on one face of a metal, it went from 0.8 to 1.9 N/m with the mesh and the thickness.", "Layers, chains or molecules can stay where the learned potential left them, with forces under the limit, so the outer atoms' moves are unsure.", "The cut breaks no bond between nearest neighbours.", "The slab is bare and stoichiometric. A learned potential (PET-OMat) chose its cut and starting positions, from which r²SCAN+rVV10 relaxed it. A reconstruction may have been missed, and no other thickness was tried.", "The values leave out spin–orbit coupling."], "values": {"surface_energy_J_per_m2": 0.19, "cleavage_energy_meV_per_A2": 24.2, "work_function_eV": 4.87, "tensile_surface_stress_averaged_over_directions_N_per_m": 0.1, "outer_atoms_move_out_from_slab_middle_A": {"S": 0.04}}, "structure": {"cell": {"a": 9.56, "b": 3.349, "c": 14.738, "beta": 107.66}, "sites": [["Ta", "2e", 0.024, 0.25, 0.3815], ["Ta", "2e", 0.339, 0.25, 0.0409], ["Ta", "2e", 0.3947, 0.25, 0.7023], ["S", "2e", 0.1265, 0.25, 0.5642], ["S", "2e", 0.4051, 0.25, 0.2238], ["S", "2e", 0.4612, 0.25, 0.9062], ["S", "2e", 0.5845, 0.25, 0.4158], ["S", "2e", 0.7705, 0.25, 0.2536], ["S", "2e", 0.7718, 0.25, 0.5997], ["S", "2e", 0.8251, 0.25, 0.0693], ["S", "2e", 0.8398, 0.25, 0.9315], ["S", "2e", 0.9344, 0.25, 0.7343]], "relaxed_in": "r²SCAN+rVV10", "starting_structure": "a measured one from the Crystallography Open Database", "slab": {"atoms": 48, "thickness_A": 18.0, "surface_cell": {"a": 3.35, "b": 14.94, "gamma": 90.0}}}, "ground_state": {"method": "r²SCAN+rVV10", "program": "dft", "energy_above_hull_meV_per_atom": 0, "magnetic_order": "none"}, "run_times": {"this_property": ["The learned potential PET-OMat, first guess at the structure, which DFT may not use (24 atoms): 10 s on 4 vCPUs (Intel Xeon).", "The learned potential PET-OMat, screening and relaxations of candidate slabs, 3 runs (at most 112 atoms): from 2.1 min (1 face) to 4.9 min (12 faces) on 16 vCPUs, summing to 11 min.", "r²SCAN+rVV10 relaxation in a fixed cell, 3 runs (48 atoms, cell with vacuum): from 4.8 min (33 k-points, 5 steps) to 16 min (33 k-points, 6 steps) on 16 vCPUs, summing to 33 min.", "r²SCAN+rVV10 single point, 6 runs: from 38 s (24 atoms, 510 k-points) to 4.9 min (48 atoms, 68 k-points, cell with vacuum) on 16 vCPUs, summing to 12 min.", "Together these used 15 vCPU-hours.", "These runs were for 3 cuts of its faces together."]}}